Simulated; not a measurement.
{"formula": "Cs3LaBi2O6", "space_group": "P-3m1", "property": "effective masses", "method": {"name": "r²SCAN+rVV10 without spin–orbit coupling or phonons, as the bare bands' conductivity masses, averaged over each edge's carriers at 300 K", "program": "The DFT code and BoltzTraP2 26.3.1", "known_error": "Without spin–orbit coupling, masses in compounds of Tl, Pb, Bi, Po or At can be far off, and in our tests on two lead chalcogenides were about four times the measured ones or more."}, "notes": ["A carrier's mass is the harmonic mean over directions.", "The distance to the next band is the least at one k-point, among the states within 0.1 eV of the edge.", "Spin–orbit coupling on its heavy atoms can change the masses markedly.", "The remaining notes are on the crystal's structure and ground state.", "Without spin–orbit coupling, a wide gap in r²SCAN+rVV10 of an oxide of Bi is typically within about 10% of the measured edge of absorption.", "With spin–orbit coupling a gap in r²SCAN+rVV10 is usually too narrow, so it needn't be nearer the real one than the gap without."], "caution": "Some of these results are doubtful; see the notes after them.", "values": {"electron_mass_mₑ": 1.8, "electron_masses_by_direction_mₑ": {"in the ab plane": 1.4, "along c": 5.3}, "electron_density_of_states_mass_mₑ": 3.9, "effective_density_of_conduction_states_at_300_K_per_cm3": 1.9e+20, "conduction_bottom_at": "K", "distance_to_the_next_conduction_band_eV": 0.0, "hole_mass_mₑ": 2.2, "hole_masses_by_direction_mₑ": {"in the ab plane": 2.5, "along c": 1.7}, "hole_density_of_states_mass_mₑ": 5.2, "effective_density_of_valence_states_at_300_K_per_cm3": 2.9e+20, "valence_top_at": "L", "distance_to_the_next_valence_band_eV": 0.11}, "structure": {"cell": {"a": 6.459, "c": 7.799}, "sites": [["Cs", "1a", 0, 0, 0], ["Cs", "2d", "1/3", "2/3", 0.3465], ["La", "1b", 0, 0, 0.5], ["Bi", "2d", "1/3", "2/3", 0.8124], ["O", "6i", 0.1737, 0.8263, 0.6834]], "relaxed_in": "r²SCAN+rVV10", "starting_structure": "a calculated one from the Alexandria database"}, "ground_state": {"method": "r²SCAN+rVV10", "program": "dft", "energy_above_hull_meV_per_atom": 0, "magnetic_order": "none"}, "notes_on_the_results": {"notes": ["With spin–orbit coupling the conduction bottom is at Γ, so the electrons' masses may differ from these."]}, "run_times": {"this_property": ["r²SCAN+rVV10 single point with band energies (12 atoms, 36 k-points, bands at 31 k-points): 7 s on 4 vCPUs (AMD EPYC).", "r²SCAN+rVV10 single point with band energies, 4 runs (12 atoms, 36 k-points): from 10 s (bands at 260 k-points) to 31 s (bands at 320 k-points) on 16 vCPUs, summing to 67 s.", "BoltzTraP2, band interpolation and Boltzmann transport (12 atoms, 7 bands, 462 irreducible k-points): 9 s on 4 vCPUs (AMD EPYC).", "Together these used 19 vCPU-minutes."]}}